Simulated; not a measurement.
{"formula": "Cr4MnAl", "space_group": "P4/mmm", "property": "magnetic moments under pressure", "method": {"name": "r²SCAN, from cells of slightly less and more volume with the shape and atoms relaxed, at 0 K", "program": "dft", "known_error": "In our tests of r²SCAN on three strongly magnetic metals, the net moment's fall with pressure was within 12% of the measured one in two of them, but three times too small in YFe₂, and in 29 crystals whose d ln m/d ln V was 1 or more, another meta-GGA found no magnetic order in half, and typically differed by a factor of two in the rest."}, "notes": ["r²SCAN can give V, Cr or Mn moments that are too large, or that the real metal lacks, and may then make it far too soft. In one test, on ten metals in which a third or more of the atoms were of those elements and had at least 1 μB, three bulk moduli were 24 to 43% below the measured ones, and the rest within 18%.", "The remaining notes are on the crystal's structure and ground state.", "r²SCAN puts the magnetic metals Cr, Fe and Co too low in energy beside many of their compounds, so one that has been made can seem unstable, most of all where that element is among its competing phases.", "r²SCAN can give a metal moments that are too large, or that the real one lacks, and can choose the wrong order.", "r²SCAN's large moments on Cr made several metals' volumes over 5% too large in our tests."], "values": {"log_moment_slope_with_log_volume": 1.63, "hydrostatic_bulk_modulus_GPa": 78.3}, "structure": {"cell": {"a": 2.997, "c": 9.068}, "sites": [["Cr", "2g", 0, 0, 0.3259], ["Cr", "2h", 0.5, 0.5, 0.1703], ["Mn", "1a", 0, 0, 0], ["Al", "1d", 0.5, 0.5, 0.5]], "relaxed_in": "r²SCAN", "starting_structure": "a calculated one from the Alexandria database"}, "ground_state": {"method": "r²SCAN", "program": "dft", "energy_above_hull_meV_per_atom": 64, "magnetic_order": "ferrimagnetic"}, "notes_on_the_results": {"notes": ["With 2% less and more volume (steps of 0.02 in ln V), and the shape and atoms relaxed, in the same magnetic order, the pressure changes by +1.46 and −1.67 GPa, which is a bulk modulus of 78.3 GPa. Each 1% of volume changes a by 0.21% and c by 0.57%.", "The integral of the spin density's size, which is 2.55 μB per atom, changes by −3.51% when squeezed and by +3.00% when stretched, so d ln m/d ln V is 1.63. The net moment changes by −0.096 and +0.036 μB per formula unit."]}, "run_times": {"this_property": ["r²SCAN relaxation in a fixed cell, 7 runs (6 atoms, 1,152 k-points, spin-polarised): from 11 s (2 steps) to 31 s (4 steps) on 16 vCPUs (Intel Xeon), summing to 2.2 min."]}}